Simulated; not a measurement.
{"formula": "CuZn", "space_group": "Pm-3m", "property": "relaxed structure and ground state", "method": {"name": "PBEsol", "program": "dft", "in_general": "The crystal is relaxed with density functional theory in a plane-wave PAW code, using PBEsol, a GGA functional, with spin. DFT starts from a learned potential's guess (PET-MAD or PET-OMat) where that lies near the starting structure, and from the starting structure too where the guess goes far. A few collinear magnetic orders are tried wherever a moment survives, and the relaxation keeps the starting symmetry unless such an order lowers it. All this is at 0 K, for perfectly ordered crystals, without zero-point energy, spin–orbit coupling, a Hubbard U or long-range dispersion forces."}, "values": {"volume_Å3_per_atom": 12.3, "density_g_per_cm3": 8.7, "formation_energy_eV_per_atom": -0.102, "band_gap_eV": 0.0, "magnetic_order": "none"}, "structure": {"cell": {"a": 2.908}, "sites": [["Cu", "1a", 0, 0, 0], ["Zn", "1b", 0.5, 0.5, 0.5]], "relaxed_in": "PBEsol", "starting_structure": "a measured one from the Crystallography Open Database", "before_relaxation": {"space_group": "Pm-3m", "cell": {"a": 2.945}, "sites": [["Cu", "1a", 0, 0, 0], ["Zn", "1b", 0.5, 0.5, 0.5]]}}, "measured": ["Measured at an unlisted temperature: a = 2.945 Å (Wyckoff, Crystal Structures, volume 1, 1963; COD 9008814). The relaxed volume is 3.7% smaller."], "notes_on_the_results": {"notes": ["Relaxed CuZn: space group Pm-3m, 2 atoms in the primitive cell, 12.30 Å³ per atom, 8.70 g/cm³", "Neighbours: Cu has 8 Zn at 2.52 Å and 6 Cu at 2.91 Å. Zn has 8 Cu at 2.52 Å and 6 Zn at 2.91 Å.", "Formation energy: −0.102 eV per atom, from fcc Cu (space group Fm-3m) and hcp Zn (space group P6_3/mmc).", "Magnetism: no moments. No lower state came from starting with parallel spins.", "Band gap (PBEsol): none, so it is a metal. The density of states at the Fermi level, averaged over about 0.1 eV, is 0.24 per eV per atom."]}, "run_times": {"this_calculation": ["PBEsol single point, 4 runs (2 atoms): from 1 s (500 k-points, spin-polarised) to 2 s (2,000 k-points, spin-polarised, light settings) on 4 vCPUs, summing to 7 s.", "PBEsol relaxation, 2 runs (2 atoms, 4 steps): 4 s (3,456 k-points) and 6 s (8,788 k-points) on 4 vCPUs (AMD EPYC).", "PBEsol single point with band energies (2 atoms, 2,048 k-points, bands at 288 k-points): 2 s on 4 vCPUs (AMD EPYC).", "Together these used 76 vCPU-seconds."]}}